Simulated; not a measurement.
{"formula": "CoGaSn2Te", "space_group": "P4/mmm", "property": "plasma frequency and Fermi velocity", "method": {"name": "r²SCAN", "program": "The DFT code and BoltzTraP2 26.3.1", "known_error": "In our tests on 28 metals, its plasma frequencies missed the measured ones by 13% in the median and were mostly too high, most of all in the magnets Fe and FeSn, at 1.7 and 2.6 times the measured."}, "notes": ["BoltzTraP2 interpolated the bands from 420 irreducible k-points. The sums over the Fermi surface are at 300 K, without spin–orbit coupling. The plasma frequency is Drude's, unscreened. All electrons are taken to have one mean free path λ, which isn't calculated. Correlations that make electrons heavier are left out."], "values": {"plasma_frequency_eV": 1.62, "rms_fermi_velocity_1e5_m_per_s": 4.37, "resistivity_times_mean_free_path_1e-16_ohm_m2": 86.3, "lowest_plasma_frequency_eV": 1.44, "highest_plasma_frequency_eV": 1.93, "resistivity_times_mean_free_path_along_best_axis_1e-16_ohm_m2": 75.1, "resistivity_times_mean_free_path_along_worst_axis_1e-16_ohm_m2": 93.2}, "structure": {"cell": {"a": 4.98, "c": 4.635}, "sites": [["Co", "1a", 0, 0, 0], ["Ga", "1b", 0, 0, 0.5], ["Sn", "2f", 0, 0.5, 0], ["Te", "1d", 0.5, 0.5, 0.5]], "relaxed_in": "r²SCAN", "starting_structure": "a calculated one from the Alexandria database"}, "ground_state": {"method": "r²SCAN", "program": "dft", "energy_above_hull_meV_per_atom": 139, "magnetic_order": "none"}, "notes_on_the_results": {"notes": ["The plasma frequency is 1.44 eV in the ab plane and 1.93 along c, with a root mean square of 1.62. On their own k-mesh, these sums have 0.12 states per eV and atom at the Fermi level.", "The resistivity times λ is 93.2 × 10⁻¹⁶ Ω m² in the ab plane and 75.1 along c, with a harmonic mean of 86.3."]}, "run_times": {"this_property": ["r²SCAN single point with band energies, 4 runs (5 atoms, 384 k-points): from 14 s (bands at 75 k-points) to 23 s (bands at 320 k-points) on 4 vCPUs (AMD EPYC), summing to 71 s.", "r²SCAN single point with band energies (5 atoms, 384 k-points, bands at 420 k-points): 8 s on 16 vCPUs (AMD EPYC).", "BoltzTraP2, band interpolation and Boltzmann transport, 3 runs (5 atoms, 5 bands): from 5 s (75 irreducible k-points) to 7 s (420 irreducible k-points) on 4 vCPUs (Intel Xeon), summing to 18 s.", "Together these used 8.1 vCPU-minutes."]}}